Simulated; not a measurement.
{"formula": "NaAcOBr2", "space_group": "P4/nmm", "property": "orbital make-up of the electronic states", "method": {"name": "r²SCAN+rVV10, with Löwdin's projections of the states", "program": "our DFT code", "known_error": "In our tests on 61 crystals, our DFT code and VASP agreed within 0.05 eV on a centre and 1 point on a share nine times in ten, but another choice of orbitals often changes a share by 10 to 60% of itself, and typically moves a centre by 0.1 eV, or by 0.3 for an early metal's d and 0.7 for a metal's p."}, "notes": ["Our DFT code projects the states on free atoms' orbitals, made orthogonal by Löwdin's method, and our own script averages over energy, so counts and shares are approximate.", "A shell's centre is the mean energy of the middle 80% of its filled states, over all its element's atoms, and its marks are the means around their 10% and 90% points. Its count includes its share of the bonds, so a formally empty shell has one too.", "What a shell has below the lowest energy that is counted, as in the 2s bands of N, O and F, is left out, so its count can be short.", "Energies are from the valence-band top, and states are counted down to −12 eV. A shell may have gaps between its marks, so its centre is a mean and needn't be a level. Weight in a distant band can pull a mark far out, and the centre too.", "The shares of the highest filled and the lowest empty state are means over any states that are degenerate with them. Those within 0.3 eV can differ, since a flatter band nearby can outweigh that state.", "The rest of the states lies in shells that aren't named, such as most elements' outer s, or in no orbital, as between the atoms. Most metals' empty p shells aren't projected on, so their neighbours' counts and shares take in part of that weight.", "The d shell of Ac is wide enough to take in part of the neighbours' states, so its weight in the filled states can be too high.", "The f shell of Ac is empty in the free atom, so its count is mixed in from other states, and its weight in the filled states depends much on the projection.", "r²SCAN puts the empty f levels of Ac too low, so their share of the lowest empty states can be too high.", "These states are calculated without spin–orbit coupling, which would split Br 4p.", "The remaining notes are on the crystal's structure and ground state.", "The gap in r²SCAN+rVV10 is typically 20 to 30% too narrow, by our tests.", "With spin–orbit coupling a gap in r²SCAN+rVV10 is usually too narrow, so it needn't be nearer the real one than the gap without."], "values": {"filled_shells": {"Ac 6d": {"electrons_per_atom": 1.2, "centre_eV": -1.87, "lower_mark_eV": -2.7, "upper_mark_eV": -0.9}, "Ac 5f": {"electrons_per_atom": 0.4, "centre_eV": -1.26, "lower_mark_eV": -2.5, "upper_mark_eV": -0.4}, "O 2p": {"electrons_per_atom": 4.6, "centre_eV": -1.15, "lower_mark_eV": -2.3, "upper_mark_eV": -0.3}, "Br 4p": {"electrons_per_atom": 5.5, "centre_eV": -1.16, "lower_mark_eV": -2.3, "upper_mark_eV": -0.3}}, "shares_within_0.3_eV_of_the_valence_band_top_percent": {"Br 4p": 76, "O 2p": 20, "Ac 5f": 1, "Ac 6d": 1, "the rest": 2}, "shares_within_0.3_eV_of_the_conduction_band_bottom_percent": {"Ac 6d": 62, "Ac 5f": 24, "Br 4p": 1, "the rest": 14}, "shares_of_the_highest_filled_state_percent": {"Br 4p": 80, "O 2p": 18, "Ac 5f": 1, "the rest": 1}, "shares_of_the_lowest_empty_state_percent": {"Ac 6d": 64, "Ac 5f": 24, "the rest": 12}}, "structure": {"origin_choice": 2, "cell": {"a": 4.228, "c": 13.939}, "sites": [["Na", "2c", 0.25, 0.25, 0.4056], ["Ac", "2c", 0.25, 0.25, 0.9084], ["O", "2a", 0.75, 0.25, 0], ["Br", "2c", 0.25, 0.25, 0.1996], ["Br", "2c", 0.25, 0.25, 0.6131]], "relaxed_in": "r²SCAN+rVV10", "starting_structure": "a calculated one from the Alexandria database"}, "ground_state": {"method": "r²SCAN+rVV10", "program": "our DFT code", "energy_above_hull_meV_per_atom": 26, "magnetic_order": "none"}, "run_times": {"this_property": ["Our DFT code, r²SCAN+rVV10 single point with density of states (10 atoms, 108 k-points, 676-point k-mesh for the density of states): 24 s on 16 vCPUs (Intel Xeon)."]}}